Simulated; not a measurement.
{"series": "Ions by the loss of O from TaO2X, in the gas", "what_changes": "the ligand X", "about": "These values are gathered from the members' own records, and the series may have further members that aren't given here. A pair of members is compared in the methods that have both. The methods disagree on it if two put it in opposite orders, each by more than any stated margin, and it's otherwise too close to tell if one is within that margin. Signs are counted likewise. A percentage is null where the mean size is within the margin. Agreement between methods doesn't show that they're right.", "quantities": [{"quantity": "the threshold at 0 K of dissociative attachment, with the electron on what is lost, in eV", "methods_and_checks": ["A threshold is the least energy that an electron has to bring for the parts at rest, with no barrier or resonance calculated, and a negative one means that the step gives out energy. Single points in PySCF, in a triple-zeta basis with diffuse functions (quadruple zeta for CCSD(T)), on ωB97X-D3(BJ) structures, with a shared spin–orbit shift and, unless the value is vertical, zero-point energy. A member may never have been made. Each ion has the lowest form that any start reached. Other isomers weren't searched for, and may lie lower. Thresholds of attachment aren't checked against measurements."], "members": [{"member": "e⁻ + TaO2H → Ta(O)H + O⁻ (X = H)", "note": "The singlet of Ta(O)H lies too close to its triplet to be sure of its spin.", "ωB97M-V": 5.68, "PBE0-D3(BJ)": 5.66, "r²SCAN-D4": 5.81, "B2GP-PLYP-D3(BJ)": 6.02, "CCSD(T)": 5.92}, {"member": "e⁻ + TaO2F → TaOF + O⁻ (X = F)", "note": "In ωB97M-V, TaOF is a mixture of spins (⟨S²⟩ is 0.41, against 0.00 for a pure singlet), and no energy is corrected for that.", "ωB97M-V": 5.19, "PBE0-D3(BJ)": 5.31, "r²SCAN-D4": 5.45, "B2GP-PLYP-D3(BJ)": 5.56, "CCSD(T)": 5.37}, {"member": "e⁻ + TaO2Cl → TaOCl + O⁻ (X = Cl)", "note": "The methods disagree on the spin of TaOCl: the triplet is lower in PBE0-D3(BJ), by up to 0.03 eV. The relaxed TaOCl is taken as the singlet in every method. In ωB97M-V, TaOCl is a mixture of spins (⟨S²⟩ is 0.64, against 0.00 for a pure singlet), and no energy is corrected for that. Its own record has more doubts.", "ωB97M-V": 5.39, "PBE0-D3(BJ)": 5.48, "r²SCAN-D4": 5.6, "B2GP-PLYP-D3(BJ)": 5.74, "CCSD(T)": 5.61}, {"member": "e⁻ + TaO2Br → TaOBr + O⁻ (X = Br)", "note": "The methods disagree on the spin of TaOBr: the singlet is lower in ωB97M-V, by up to 0.04 eV. The relaxed TaOBr is taken as the triplet in every method.", "ωB97M-V": 5.44, "PBE0-D3(BJ)": 5.42, "r²SCAN-D4": 5.56, "B2GP-PLYP-D3(BJ)": 5.74, "CCSD(T)": 5.65}, {"member": "e⁻ + TaO2I → TaOI + O⁻ (X = I)", "note": "The singlet of TaOI lies too close to its triplet to be sure of its spin.", "ωB97M-V": 5.47, "PBE0-D3(BJ)": 5.45, "r²SCAN-D4": 5.59, "B2GP-PLYP-D3(BJ)": 5.77, "CCSD(T)": 5.69}, {"member": "e⁻ + TaO2(OH) → TaO(OH) + O⁻ (X = OH, hydroxo)", "note": "In ωB97M-V, TaO(OH) is a mixture of spins (⟨S²⟩ is 0.28, against 0.00 for a pure singlet), and no energy is corrected for that.", "ωB97M-V": 5.07, "PBE0-D3(BJ)": 5.19, "r²SCAN-D4": 5.34, "B2GP-PLYP-D3(BJ)": 5.43, "CCSD(T)": 5.2}], "agreement": {"margin": 0.05, "all methods": {"on_each_member's_sign": {"agree": 6, "disagree": 0}, "on_each_pair's_order": {"agree": 12, "disagree": 0, "too_close_to_tell": 3}}, "PBE0-D3(BJ) against ωB97M-V": {"on_each_member's_sign": {"agree": 6, "disagree": 0}, "on_each_pair's_order": {"agree": 12, "disagree": 0, "too_close_to_tell": 3}, "mean_difference": 0.045, "mean_absolute_difference_as_percent_of_the_mean_size": 1.2, "mean_absolute_difference_in_changes_between_members_as_percent_of_their_mean_size": 31.2}, "r²SCAN-D4 against ωB97M-V": {"on_each_member's_sign": {"agree": 6, "disagree": 0}, "on_each_pair's_order": {"agree": 12, "disagree": 0, "too_close_to_tell": 3}, "mean_difference": 0.185, "mean_absolute_difference_as_percent_of_the_mean_size": 3.4, "mean_absolute_difference_in_changes_between_members_as_percent_of_their_mean_size": 31.7}, "B2GP-PLYP-D3(BJ) against ωB97M-V": {"on_each_member's_sign": {"agree": 6, "disagree": 0}, "on_each_pair's_order": {"agree": 12, "disagree": 0, "too_close_to_tell": 3}, "mean_difference": 0.337, "mean_absolute_difference_as_percent_of_the_mean_size": 6.3, "mean_absolute_difference_in_changes_between_members_as_percent_of_their_mean_size": 13.7}, "CCSD(T) against ωB97M-V": {"on_each_member's_sign": {"agree": 6, "disagree": 0}, "on_each_pair's_order": {"agree": 13, "disagree": 0, "too_close_to_tell": 2}, "mean_difference": 0.2, "mean_absolute_difference_as_percent_of_the_mean_size": 3.7, "mean_absolute_difference_in_changes_between_members_as_percent_of_their_mean_size": 17.3}}}, {"quantity": "the threshold at 0 K of dissociative ionisation, in eV", "methods_and_checks": ["A threshold is the least energy that an electron has to bring for the parts at rest, with no barrier or resonance calculated, and a negative one means that the step gives out energy. Single points in PySCF, in a triple-zeta basis with diffuse functions (quadruple zeta for CCSD(T)), on ωB97X-D3(BJ) structures, with a shared spin–orbit shift and, unless the value is vertical, zero-point energy. A member may never have been made. Each ion has the lowest form that any start reached. Other isomers weren't searched for, and may lie lower. The check that follows covers only the members that are marked as within it. On 16 measured thresholds of dissociative ionisation (of halomethanes, three hydrides and three carbonyls), ωB97M-V is off by a mean of 0.25 eV (2.1%), which passes the limit of 3% that was set beforehand, as do its trends."], "members": [{"member": "e⁻ + TaO2H → Ta(O)H⁺ + O + 2 e⁻ (X = H)", "note": "The quartet of Ta(O)H⁺ lies too close to its doublet to be sure of its spin.", "ωB97M-V": 14.88, "PBE0-D3(BJ)": 14.85, "r²SCAN-D4": 15.14, "B2GP-PLYP-D3(BJ)": 15.01, "CCSD(T)": 14.96}, {"member": "e⁻ + TaO2F → TaOF⁺ + O + 2 e⁻ (X = F)", "ωB97M-V": 14.89, "PBE0-D3(BJ)": 14.8, "r²SCAN-D4": 15.02, "B2GP-PLYP-D3(BJ)": 14.98, "CCSD(T)": 14.94}, {"member": "e⁻ + TaO2Cl → TaOCl⁺ + O + 2 e⁻ (X = Cl)", "ωB97M-V": 14.82, "PBE0-D3(BJ)": 14.71, "r²SCAN-D4": 14.95, "B2GP-PLYP-D3(BJ)": 14.91, "CCSD(T)": 14.89}, {"member": "e⁻ + TaO2Br → TaOBr⁺ + O + 2 e⁻ (X = Br)", "ωB97M-V": 14.77, "PBE0-D3(BJ)": 14.63, "r²SCAN-D4": 14.87, "B2GP-PLYP-D3(BJ)": 14.83, "CCSD(T)": 14.82}, {"member": "e⁻ + TaO2I → TaOI⁺ + O + 2 e⁻ (X = I)", "ωB97M-V": 14.68, "PBE0-D3(BJ)": 14.52, "r²SCAN-D4": 14.76, "B2GP-PLYP-D3(BJ)": 14.7, "CCSD(T)": 14.7}, {"member": "e⁻ + TaO2(OH) → TaO(OH)⁺ + O + 2 e⁻ (X = OH, hydroxo)", "ωB97M-V": 14.19, "PBE0-D3(BJ)": 14.06, "r²SCAN-D4": 14.29, "B2GP-PLYP-D3(BJ)": 14.24, "CCSD(T)": 14.22}], "agreement": {"margin": 0.05, "all methods": {"on_each_member's_sign": {"agree": 6, "disagree": 0}, "on_each_pair's_order": {"agree": 12, "disagree": 0, "too_close_to_tell": 3}}, "PBE0-D3(BJ) against ωB97M-V": {"on_each_member's_sign": {"agree": 6, "disagree": 0}, "on_each_pair's_order": {"agree": 13, "disagree": 0, "too_close_to_tell": 2}, "mean_difference": -0.11, "mean_absolute_difference_as_percent_of_the_mean_size": 0.7, "mean_absolute_difference_in_changes_between_members_as_percent_of_their_mean_size": 19.8}, "r²SCAN-D4 against ωB97M-V": {"on_each_member's_sign": {"agree": 6, "disagree": 0}, "on_each_pair's_order": {"agree": 13, "disagree": 0, "too_close_to_tell": 2}, "mean_difference": 0.133, "mean_absolute_difference_as_percent_of_the_mean_size": 0.9, "mean_absolute_difference_in_changes_between_members_as_percent_of_their_mean_size": 24.6}, "B2GP-PLYP-D3(BJ) against ωB97M-V": {"on_each_member's_sign": {"agree": 6, "disagree": 0}, "on_each_pair's_order": {"agree": 13, "disagree": 0, "too_close_to_tell": 2}, "mean_difference": 0.0733, "mean_absolute_difference_as_percent_of_the_mean_size": 0.5, "mean_absolute_difference_in_changes_between_members_as_percent_of_their_mean_size": 16.9}, "CCSD(T) against ωB97M-V": {"on_each_member's_sign": {"agree": 6, "disagree": 0}, "on_each_pair's_order": {"agree": 12, "disagree": 0, "too_close_to_tell": 3}, "mean_difference": 0.05, "mean_absolute_difference_as_percent_of_the_mean_size": 0.3, "mean_absolute_difference_in_changes_between_members_as_percent_of_their_mean_size": 10.1}}}, {"quantity": "the threshold at 0 K of dissociative attachment, with the electron on what remains, in eV", "methods_and_checks": ["A threshold is the least energy that an electron has to bring for the parts at rest, with no barrier or resonance calculated, and a negative one means that the step gives out energy. Single points in PySCF, in a triple-zeta basis with diffuse functions (quadruple zeta for CCSD(T)), on ωB97X-D3(BJ) structures, with a shared spin–orbit shift and, unless the value is vertical, zero-point energy. A member may never have been made. Each ion has the lowest form that any start reached. Other isomers weren't searched for, and may lie lower. Thresholds of attachment aren't checked against measurements."], "members": [{"member": "e⁻ + TaO2H → Ta(O)H⁻ + O (X = H)", "note": "In the reference determinant of CCSD(T), Ta(O)H⁻ is a mixture of spins (⟨S²⟩ is 1.00, against 0.75 for a pure doublet), which makes CCSD(T) and B2GP-PLYP-D3(BJ) less sure.", "ωB97M-V": 5.78, "PBE0-D3(BJ)": 5.8, "r²SCAN-D4": 6.11, "B2GP-PLYP-D3(BJ)": 6.18, "CCSD(T)": 5.82}, {"member": "e⁻ + TaO2F → TaOF⁻ + O (X = F)", "ωB97M-V": 4.99, "PBE0-D3(BJ)": 5.09, "r²SCAN-D4": 5.37, "B2GP-PLYP-D3(BJ)": 5.28, "CCSD(T)": 5.07}, {"member": "e⁻ + TaO2Cl → TaOCl⁻ + O (X = Cl)", "ωB97M-V": 4.96, "PBE0-D3(BJ)": 5.05, "r²SCAN-D4": 5.3, "B2GP-PLYP-D3(BJ)": 5.26, "CCSD(T)": 5.05}, {"member": "e⁻ + TaO2Br → TaOBr⁻ + O (X = Br)", "ωB97M-V": 4.95, "PBE0-D3(BJ)": 5.04, "r²SCAN-D4": 5.28, "B2GP-PLYP-D3(BJ)": 5.25, "CCSD(T)": 5.03}, {"member": "e⁻ + TaO2I → TaOI⁻ + O (X = I)", "ωB97M-V": 4.94, "PBE0-D3(BJ)": 5.04, "r²SCAN-D4": 5.25, "B2GP-PLYP-D3(BJ)": 5.27, "CCSD(T)": 5.03}, {"member": "e⁻ + TaO2(OH) → TaO(OH)⁻ + O (X = OH, hydroxo)", "ωB97M-V": 5.34, "PBE0-D3(BJ)": 5.42, "r²SCAN-D4": 5.69, "B2GP-PLYP-D3(BJ)": 5.61, "CCSD(T)": 5.39}], "agreement": {"margin": 0.05, "all methods": {"on_each_member's_sign": {"agree": 6, "disagree": 0}, "on_each_pair's_order": {"agree": 9, "disagree": 0, "too_close_to_tell": 6}}, "PBE0-D3(BJ) against ωB97M-V": {"on_each_member's_sign": {"agree": 6, "disagree": 0}, "on_each_pair's_order": {"agree": 9, "disagree": 0, "too_close_to_tell": 6}, "mean_difference": 0.08, "mean_absolute_difference_as_percent_of_the_mean_size": 1.6, "mean_absolute_difference_in_changes_between_members_as_percent_of_their_mean_size": 8.5}, "r²SCAN-D4 against ωB97M-V": {"on_each_member's_sign": {"agree": 6, "disagree": 0}, "on_each_pair's_order": {"agree": 9, "disagree": 0, "too_close_to_tell": 6}, "mean_difference": 0.34, "mean_absolute_difference_as_percent_of_the_mean_size": 6.6, "mean_absolute_difference_in_changes_between_members_as_percent_of_their_mean_size": 7.8}, "B2GP-PLYP-D3(BJ) against ωB97M-V": {"on_each_member's_sign": {"agree": 6, "disagree": 0}, "on_each_pair's_order": {"agree": 9, "disagree": 0, "too_close_to_tell": 6}, "mean_difference": 0.315, "mean_absolute_difference_as_percent_of_the_mean_size": 6.1, "mean_absolute_difference_in_changes_between_members_as_percent_of_their_mean_size": 14.3}, "CCSD(T) against ωB97M-V": {"on_each_member's_sign": {"agree": 6, "disagree": 0}, "on_each_pair's_order": {"agree": 9, "disagree": 0, "too_close_to_tell": 6}, "mean_difference": 0.0717, "mean_absolute_difference_as_percent_of_the_mean_size": 1.4, "mean_absolute_difference_in_changes_between_members_as_percent_of_their_mean_size": 6.9}}}]}